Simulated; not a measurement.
{"material": "amorphous SiO₂/largely crystalline HfO₂ with an oxide layer of 50% La and 50% Pr", "family": "dipole layers between amorphous silica and largely crystalline hafnia", "design": {"dopant": "Pr", "codopant": "La", "share": 50}, "added_cations_1e14_per_cm2": {"La": 3.63, "Pr": 3.63}, "method": "Learned potentials made this structure. NEP89 quenched the two films, and PET-MAD relaxed them, and then, with every mass set to 25 u, melted the middle of the stack at 5000 K, held it at 3200 K for 4.5 ps, cooled it to 1400 K in 9 ps and then to 100 K, and relaxed it. r²SCAN in our DFT code at 500 eV (PAW, Γ point, dipole correction) then relaxed it for up to 12 steps, towards 0.12 eV/Å. Atoms tagged 0 stayed where the potentials put them, and those tagged 2 moved as one body. The undoped stacks' and crystalline oxides' values were calculated beforehand in our DFT code, with the same PAW files. A threshold shift is the vacuum step of a blank, which is the same stack with a layer of HfO₂, less this stack's. The learned potential is poor for open 4f shells, so it melted La in place of Pr, and only the DFT relaxation tells the two apart. There Pr is trivalent, with its 4f electrons held in the core, so their levels are left out of the gap.", "check_against_measurements": "This method missed its check: for six elements, differences between mean shifts were 0.32 V off, where 0.25 was allowed and predicting no change gives 0.44. That supports a large change's direction, and not its size. The other quantities are unchecked. No measured shift was compared for Pr.", "limits": "There is no silicon channel, gate metal or fixed charge, and the layer was put at the interface by hand. The potentials have no explicit long-range electrostatics. PET-MAD's energies favour large dipoles more than r²SCAN's do, so it probably exaggerates differences between layers. The slab's free faces can set its gap. The melt's height is fixed by an assumed volume for each oxide, which the added thickness mostly repeats.", "note": "This is one small glass. Its step scatters from glass to glass by 0.6 to 1.2 V, depending on the layer, so only the mean of many is a prediction. A state's shares are as our DFT code divides it among the atoms, and another division would give other shares.", "caution": "Some of these results are doubtful; see the notes after them.", "zero_of_the_shifts": "The blank only adds HfO₂ to HfO₂, which should shift nothing, yet its vacuum step lies 0.26 ± 0.05 V from that of the stack with no layer, for an unknown cause. So the zero of these shifts is unsure by about that much, and those from the blank were mostly more negative than the measured ones.", "threshold_shift_of_all_cells_V": {"mean": -0.665, "standard_error": 0.074, "cells": 126, "mean_from_the_stack_with_no_layer": -0.4}, "r2SCAN": {"vacuum_step_hafnia_less_silica_eV": -0.709, "slab_gap_eV": 3.696, "highest_filled_state_shares": {"Si": 0.0, "O": 0.94, "Hf": 0.03, "La": 0.02, "Pr": 0.01}, "lowest_empty_state_shares": {"Si": 0.0, "O": 0.46, "Hf": 0.54, "La": 0.0, "Pr": 0.0}, "threshold_shift_V": -0.764, "largest_force_left_eV_per_angstrom": 0.268, "dopants": {"La": {"effective_coordination_number": 5.89, "oxygen_bond_angstrom": 2.441, "share_of_its_oxygens_on_Si": 0.42, "share_of_its_oxygens_on_Hf": 0.58}, "Pr": {"effective_coordination_number": 5.76, "oxygen_bond_angstrom": 2.422, "share_of_its_oxygens_on_Si": 0.68, "share_of_its_oxygens_on_Hf": 0.26}}, "Si_O_Si_bridges": 41, "oxygens_on_one_Si": 14, "O_O_bonds": 0}, "structure_from_the_learned_potentials": {"cell_angstrom": [10.5, 10.5, 29.0], "elements": "Si Si O O O O O Si O O Si O O O Si O O O Si O O Si Si O O O O Si O O O O Si O Si O Si O Si O O O O O Si O Si Si Si O O Si Si O O O O O O Si O O O O O Si O Si Si O Si O O O O Hf O Hf Hf Hf O O O O O O Hf Hf Hf O O O Hf Hf Hf O O O O O Hf O O O O Hf Hf O O Hf O Hf O O O Hf Hf O O O Hf Hf O O Hf O Hf Hf O Hf O Hf O O O O O O O O O O O O O O O La O O Pr La O O La O O Pr Pr Pr O La O O", "tags": "00011101010000001100100100011011000111101101111110000000010110110001011022212212211211211212211211212222111122221212121212111122212211111111222211111111111111111111", "positions_angstrom": [[7.484, 8.54, 5.997], [7.099, 0.85, 5.986], [1.597, 6.34, 5.655], [5.224, 0.318, 11.82], [1.741, 4.637, 12.651], [7.866, 0.47, 11.513], [4.735, 9.194, 8.664], [9.999, 10.056, 13.567], [6.748, 2.186, 5.119], [10.235, 10.115, 11.91], [2.865, 2.581, 6.122], [6.34, 3.605, 7.23], [8.898, 7.745, 6.044], [1.711, 3.65, 5.685], [1.023, 4.974, 6.296], [5.766, 0.5, 6.885], [4.201, 6.775, 10.281], [6.543, 1.878, 15.757], [5.43, 6.338, 5.761], [4.28, 2.982, 5.482], [6.018, 2.472, 12.687], [6.027, 9.98, 8.136], [9.657, 0.68, 7.816], [9.9, 2.104, 11.045], [5.428, 6.012, 7.376], [2.886, 7.628, 7.612], [1.308, 4.886, 7.898], [2.704, 3.608, 13.397], [1.457, 6.438, 10.16], [9.919, 5.189, 6.104], [6.576, 0.187, 9.452], [0.862, 9.392, 14.156], [6.574, 5.019, 8.012], [10.076, 2.051, 8.61], [5.82, 3.424, 5.689], [3.71, 4.435, 9.534], [6.509, 10.168, 10.982], [5.114, 5.041, 11.932], [2.701, 7.312, 10.746], [6.456, 7.503, 5.331], [4.346, 2.104, 10.208], [10.228, 4.526, 9.803], [7.07, 8.876, 7.545], [9.578, 1.085, 14.06], [4.837, 5.253, 10.37], [6.275, 5.005, 9.591], [0.151, 2.924, 9.808], [4.777, 1.931, 11.799], [4.654, 8.352, 15.839], [3.097, 2.569, 7.721], [2.08, 8.963, 5.526], [1.762, 10.338, 6.356], [2.645, 7.499, 6.007], [8.332, 1.097, 7.006], [2.472, 10.2, 7.8], [7.482, 9.965, 5.185], [10.321, 6.966, 8.055], [2.554, 8.756, 10.006], [4.007, 6.961, 5.318], [0.556, 5.775, 9.026], [3.415, 2.353, 12.606], [2.395, 1.121, 5.601], [9.438, 10.39, 9.301], [6.749, 6.209, 14.423], [0.201, 0.15, 6.685], [9.241, 6.435, 6.934], [7.943, 5.784, 7.625], [9.387, 0.495, 10.861], [3.154, 8.936, 8.534], [6.537, 8.67, 11.461], [3.226, 2.92, 9.313], [5.884, 4.93, 5.033], [5.564, 4.204, 21.951], [5.566, 7.705, 21.944], [8.091, 0.711, 22.145], [8.158, 7.665, 19.688], [8.088, 7.709, 22.142], [4.307, 0.704, 23.528], [1.068, 2.351, 18.742], [9.557, 4.207, 23.54], [2.837, 7.701, 22.135], [8.538, 3.659, 14.972], [1.852, 7.893, 18.471], [0.317, 0.717, 21.946], [4.655, 5.79, 19.468], [7.385, 7.241, 17.915], [4.309, 4.202, 23.533], [4.107, 0.954, 20.32], [0.232, 9.265, 17.954], [5.597, 2.456, 23.908], [1.929, 5.679, 20.244], [0.313, 4.205, 21.957], [9.557, 7.708, 23.529], [5.934, 5.778, 18.05], [8.523, 4.357, 19.777], [3.158, 2.45, 23.962], [3.284, 9.647, 20.268], [7.362, 4.261, 18.172], [0.349, 9.459, 23.891], [4.973, 4.334, 16.883], [1.726, 9.455, 22.424], [0.315, 7.703, 21.946], [2.841, 0.708, 22.137], [3.158, 9.452, 23.949], [10.112, 10.373, 16.472], [8.254, 0.61, 19.765], [3.515, 4.357, 20.058], [10.028, 6.076, 14.11], [8.408, 5.963, 23.961], [9.561, 0.709, 23.531], [5.568, 0.715, 21.949], [1.721, 2.455, 22.436], [7.123, 9.456, 20.327], [5.597, 9.456, 23.895], [7.291, 1.113, 18.136], [6.973, 5.957, 22.433], [5.467, 2.095, 17.558], [8.089, 4.208, 22.154], [10.298, 3.92, 18.821], [3.159, 5.958, 23.959], [3.431, 9.138, 18.334], [6.976, 9.459, 22.432], [4.828, 2.748, 19.462], [1.662, 5.545, 16.487], [2.792, 3.851, 16.308], [2.482, 4.018, 18.372], [4.306, 7.702, 23.523], [1.721, 5.952, 22.436], [8.41, 9.458, 23.96], [0.932, 6.012, 18.428], [0.348, 5.959, 23.907], [6.973, 2.459, 22.438], [9.448, 9.253, 19.442], [1.889, 0.058, 18.049], [9.648, 6.256, 19.504], [3.701, 4.374, 14.45], [7.805, 2.505, 20.405], [4.714, 0.353, 18.497], [3.751, 2.012, 16.49], [2.416, 2.285, 20.339], [8.409, 2.457, 23.967], [5.597, 5.956, 23.9], [0.349, 2.454, 23.91], [2.838, 4.204, 22.151], [3.967, 7.327, 14.809], [5.97, 8.988, 15.108], [4.796, 7.68, 17.353], [8.966, 2.011, 16.551], [2.785, 7.441, 12.323], [3.537, 9.501, 16.208], [6.936, 0.363, 14.021], [10.049, 3.868, 13.39], [10.258, 7.475, 17.135], [8.663, 9.186, 13.953], [1.884, 0.613, 15.567], [1.04, 2.504, 16.796], [1.713, 2.89, 14.501], [5.3, 7.244, 12.852], [1.62, 6.945, 14.326], [8.501, 7.313, 15.43], [1.747, 2.73, 9.965], [6.153, 4.043, 14.51], [7.218, 5.911, 20.298], [9.961, 1.223, 18.894]]}, "structure_after_r2SCAN": {"cell_angstrom": [10.5, 10.5, 29.0], "elements": "Si Si O O O O O Si O O Si O O O Si O O O Si O O Si Si O O O O Si O O O O Si O Si O Si O Si O O O O O Si O Si Si Si O O Si Si O O O O O O Si O O O O O Si O Si Si O Si O O O O Hf O Hf Hf Hf O O O O O O Hf Hf Hf O O O Hf Hf Hf O O O O O Hf O O O O Hf Hf O O Hf O Hf O O O Hf Hf O O O Hf Hf O O Hf O Hf Hf O Hf O Hf O O O O O O O O O O O O O O O La O O Pr La O O La O O Pr Pr Pr O La O O", "tags": "00011101010000001100100100011011000111101101111110000000010110110001011022212212211211211212211211212222111122221212121212111122212211111111222211111111111111111111", "positions_angstrom": [[7.484, 8.54, 5.997], [7.099, 0.85, 5.986], [1.597, 6.34, 5.655], [5.258, 0.121, 11.781], [1.922, 4.319, 12.126], [7.883, 0.393, 11.469], [4.735, 9.194, 8.664], [9.988, 10.084, 13.49], [6.748, 2.186, 5.119], [10.268, 10.095, 11.843], [2.865, 2.581, 6.122], [6.34, 3.605, 7.23], [8.898, 7.745, 6.044], [1.711, 3.65, 5.685], [1.023, 4.974, 6.296], [5.766, 0.5, 6.885], [4.159, 6.719, 10.316], [6.687, 1.992, 15.505], [5.43, 6.338, 5.761], [4.28, 2.982, 5.482], [6.028, 2.358, 12.495], [6.027, 9.98, 8.136], [9.657, 0.68, 7.816], [9.883, 2.089, 11.02], [5.428, 6.012, 7.376], [2.886, 7.628, 7.612], [1.308, 4.886, 7.898], [2.757, 3.475, 13.169], [1.43, 6.449, 10.17], [9.919, 5.189, 6.104], [6.588, 0.214, 9.423], [0.905, 9.552, 14.056], [6.574, 5.019, 8.012], [10.076, 2.051, 8.61], [5.82, 3.424, 5.689], [3.765, 4.341, 9.576], [6.565, 10.06, 10.904], [5.224, 5.045, 11.926], [2.673, 7.306, 10.787], [6.456, 7.503, 5.331], [4.288, 1.939, 10.181], [10.244, 4.509, 9.818], [7.07, 8.876, 7.545], [9.424, 1.075, 13.923], [4.856, 5.22, 10.383], [6.288, 5.005, 9.584], [0.165, 2.9, 9.806], [4.762, 1.716, 11.74], [4.643, 8.321, 15.659], [3.097, 2.569, 7.721], [2.08, 8.963, 5.526], [1.762, 10.338, 6.356], [2.645, 7.499, 6.007], [8.332, 1.097, 7.006], [2.472, 10.2, 7.8], [7.482, 9.965, 5.185], [10.321, 6.966, 8.055], [2.566, 8.738, 10.009], [4.007, 6.961, 5.318], [0.557, 5.773, 9.031], [3.445, 2.042, 12.658], [2.395, 1.121, 5.601], [9.448, 10.37, 9.271], [6.824, 6.278, 14.144], [0.201, 0.15, 6.685], [9.241, 6.435, 6.934], [7.943, 5.784, 7.625], [9.404, 0.478, 10.828], [3.154, 8.936, 8.534], [6.636, 8.535, 11.244], [3.226, 2.851, 9.319], [5.884, 4.93, 5.033], [5.799, 4.295, 21.707], [5.801, 7.795, 21.7], [8.327, 0.801, 21.901], [8.295, 7.776, 19.398], [8.324, 7.8, 21.898], [4.543, 0.795, 23.284], [1.274, 2.391, 18.531], [9.792, 4.297, 23.296], [3.073, 7.792, 21.891], [8.679, 3.918, 14.694], [1.941, 7.982, 18.322], [0.552, 0.808, 21.703], [4.911, 5.798, 19.193], [7.581, 7.291, 17.604], [4.544, 4.293, 23.29], [4.319, 1.015, 20.068], [0.387, 9.365, 17.63], [5.832, 2.547, 23.664], [2.196, 5.756, 20.019], [0.548, 4.295, 21.713], [9.793, 7.798, 23.285], [6.17, 5.79, 17.769], [8.756, 4.444, 19.554], [3.393, 2.541, 23.719], [3.434, 9.722, 20.064], [7.658, 4.354, 17.914], [0.584, 9.55, 23.647], [5.217, 4.355, 16.63], [1.961, 9.546, 22.18], [0.55, 7.794, 21.703], [3.077, 0.798, 21.894], [3.394, 9.543, 23.705], [10.314, 10.646, 16.286], [8.388, 0.731, 19.478], [3.763, 4.391, 19.821], [10.326, 6.248, 13.857], [8.643, 6.053, 23.718], [9.796, 0.799, 23.288], [5.803, 0.805, 21.705], [1.957, 2.545, 22.193], [7.294, 9.547, 20.081], [5.832, 9.546, 23.652], [7.422, 1.232, 17.874], [7.209, 6.048, 22.19], [5.592, 2.172, 17.271], [8.324, 4.298, 21.91], [10.576, 4.069, 18.687], [3.394, 6.048, 23.716], [3.528, 9.211, 18.149], [7.211, 9.55, 22.188], [5.057, 2.785, 19.225], [1.819, 5.625, 16.351], [2.869, 3.919, 16.064], [2.725, 4.048, 18.153], [4.541, 7.792, 23.28], [1.956, 6.042, 22.192], [8.645, 9.548, 23.716], [1.16, 6.044, 18.304], [0.583, 6.05, 23.664], [7.208, 2.549, 22.195], [9.538, 9.371, 19.044], [2.027, 0.184, 17.855], [9.843, 6.44, 19.166], [3.767, 4.265, 14.189], [7.955, 2.622, 20.162], [4.82, 0.41, 18.213], [3.869, 2.081, 16.235], [2.643, 2.363, 20.115], [8.645, 2.548, 23.724], [5.832, 6.046, 23.656], [0.584, 2.545, 23.667], [3.073, 4.294, 21.907], [4.108, 7.078, 14.792], [5.758, 9.106, 14.776], [4.954, 7.859, 17.211], [9.102, 2.236, 16.259], [2.767, 7.467, 12.362], [3.312, 9.268, 15.941], [7.002, 0.392, 13.873], [10.21, 4.182, 13.054], [10.565, 7.699, 16.582], [8.716, 9.129, 13.884], [2.001, 0.753, 15.331], [1.198, 2.652, 16.609], [1.666, 3.01, 14.312], [5.283, 7.304, 12.727], [1.72, 7.343, 14.583], [8.657, 7.182, 15.164], [1.742, 2.644, 9.92], [6.231, 4.1, 14.18], [7.454, 5.995, 20.048], [10.087, 1.433, 18.729]]}, "notes_on_the_results": {"known_limit": "Where our DFT code holds a lanthanide's 4f shell in the core, it uses pslibrary's PAW files with an added f projector. That projector was set by agreement with VASP, so a repeat in VASP isn't wholly independent. "}, "run_times": ["melt and quench of 2 cells with the learned potential PET-MAD, 64 runs (164 atoms): 2,612 to 6,873 s each on 4 vCPUs (AMD EPYC, Intel Xeon).", "r²SCAN relaxation in our DFT code, 126 runs (164 atoms): 172 to 1,145 s each on 16 vCPUs (AMD EPYC, Intel Xeon).", "HSE06 single point in our DFT code, 4 runs (164 atoms): 485 to 807 s each on 16 vCPUs (AMD EPYC, Intel Xeon)."]}